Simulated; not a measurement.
{"formula": "FeRuSi2", "space_group": "P4/mmm", "property": "magnetocrystalline anisotropy and orbital moments", "method": {"name": "r²SCAN with spin–orbit coupling, in the projected form, by second variation, summed by tetrahedra", "program": "dft", "known_error": "On 20 ferromagnetic metals in our tests, given their measured structures and orders, it had the measured easy direction for 16 and the anisotropy constant within a factor of two for 10, but another order can reverse its sign. r²SCAN has no unique form for spins that can tilt. On 60 random magnets with small cells, in the DFT code but with smearing, older PAW data and coarser k-meshes, the spin–orbit part in its multicollinear form, which we trust less, differed from the projected form's by a median of 21%, and had the other sign for 6. In the projected form, second variation came within 10% of self-consistent runs for 56 of the 58 of those that had both."}, "notes": ["In the calculated order, spins are opposed in half of the Fe–Fe pairs at 2.84 Å and in all at 4.02 Å. The real crystal's pattern can be another.", "The anisotropy is for 0 K, and includes the dipolar energy. We haven't tested the orbital moments against measurements.", "The remaining notes are on the crystal's structure and ground state.", "r²SCAN puts the magnetic metals Cr, Fe and Co too low in energy beside many of their compounds, so one that has been made can seem unstable, most of all where that element is among its competing phases.", "r²SCAN can give a metal moments that are too large, or that the real one lacks, and can choose the wrong order."], "caution": "The crystal's structure or ground state is in some doubt; see the notes after the results.", "structure": {"cell": {"a": 2.839, "c": 5.633}, "sites": [["Fe", "1a", 0, 0, 0], ["Ru", "1b", 0, 0, 0.5], ["Si", "2h", 0.5, 0.5, 0.2353]], "relaxed_in": "r²SCAN", "starting_structure": "a calculated one from the Alexandria database"}, "values": {"anisotropy_constant_MJ_per_m3": -0.075, "anisotropy_energy_meV_per_magnetic_atom": -0.021, "easy_plane_at_right_angles_to": "c", "direction_is_clear_of_the_k_point_error": true, "orbital_moments_μB": {"spins along c": {"Fe": 0.012, "Ru": 0.003}, "spins along a": {"Fe": 0.011, "Ru": 0.002}}}, "ground_state": {"method": "r²SCAN", "program": "dft", "energy_above_hull_meV_per_atom": 60, "magnetic_order": "antiferromagnetic"}, "notes_on_the_results": {"notes": ["Spin–orbit coupling is added to the collinear state by second variation. In r²SCAN the spin moments within atomic spheres are Fe ±0.60, Ru ±0.04 μB.", "The spins lie in the plane at right angles to c. Along c they cost 0.0212 meV per magnetic atom more, so K = −0.075 MJ/m³, to within about 0.012 from the k-points and how they are summed. The order has less symmetry than the crystal, and this is for the domain whose spins are reversed by the shortest step along b and kept by that along a.", "In meV per magnetic atom, the energy along a less that along c is made of −0.0196 from spin–orbit coupling in second variation with smearing, +0.0000 from removing the smearing and −0.0017 from the dipolar fields between the atoms (without a sample's shape). Half the change in each element's spin–orbit energy is Fe −0.0287, Ru +0.0089, Si +0.0000. That splits what two elements cause together equally between them, and would add up to the first part if second order were exact.", "Orbital moments are means over a site's atoms, projected on orthogonalised (Löwdin) atomic orbitals, in second variation, and positive where parallel to the atom's spin.", "The dipolar part is summed over the spin density of the run without spin–orbit coupling. It leaves out each atom's field on itself, taking an atom to be all the points that lie nearest to it. With touching spheres as the atoms, it would be −0.0015 meV per magnetic atom, in place of −0.0017.", "In its projected form, r²SCAN sees the spin density only along the direction that is being tested, so a tilt of the spins away from that direction has no exchange field.", "The finest k-mesh has 4,000 points. The directions' energies are summed on it by tetrahedra, which have no smearing but converge more slowly with the k-mesh. The density, the spin and orbital moments and the elements' shares have a Gaussian smearing of 0.1 eV. The PAW data and the cutoff, of 561 eV, are the defaults of the DFT code.", "The remaining notes are on the crystal's structure and ground state.", "In its magnetic order, a distortion strains the crystal by up to 0.5%, which is averaged out in the structure that is given."]}, "run_times": {"this_property": ["r²SCAN single point (8 atoms, 500 k-points, spin-polarised): 12 s on 4 vCPUs (Intel Xeon).", "NumPy and SciPy, dipolar sum over the spin density: 2 s on 4 vCPUs (Intel Xeon).", "r²SCAN single point with force-theorem magnetic anisotropy, continued from the converged state (8 atoms, 500 k-points, 4,000-point k-mesh for the non-self-consistent bands, spin-polarised): 3.5 min on 4 vCPUs (Intel Xeon).", "Together these used 15 vCPU-minutes."]}}